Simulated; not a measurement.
{"formula": "Ti6PdBi2", "space_group": "P-62m", "property": "altermagnetism and spin splitting", "method": {"name": "r²SCAN", "program": "dft", "known_error": "Its classing of a given order agreed with a second analysis for all 137 antiferromagnets in our tests, so it is as sure as the calculated order and structure."}, "notes": ["The values leave out spin–orbit coupling."], "caution": "The crystal's structure or ground state is in some doubt; see the notes after the results.", "values": {"is_altermagnet": false, "largest_spin_moment_within_a_sphere_μB": 0.76}, "structure": {"cell": {"a": 7.453, "c": 3.554}, "sites": [["Ti", "3f", 0.3906, 0, 0], ["Ti", "3g", 0.7549, 0, 0.5], ["Pd", "1a", 0, 0, 0], ["Bi", "2d", "1/3", "2/3", 0.5]], "relaxed_in": "r²SCAN", "starting_structure": "a calculated one from the Open Quantum Materials Database"}, "ground_state": {"method": "r²SCAN", "program": "dft", "energy_above_hull_meV_per_atom": 82, "magnetic_order": "antiferromagnetic"}, "notes_on_the_results": {"notes": ["In the calculated order, spins are opposed in all of the Ti1–Ti1 pairs at 3.55 Å and in all at 3.98 Å. An element's sites are numbered as they come in the structure. The real crystal's pattern can be another.", "It isn't an altermagnet, since a translation takes one spin's atoms to the other's, which makes the two spins' bands the same at every k-point. None of the orders that were searched is one.", "The remaining notes are on the crystal's structure and ground state.", "Only some starts reach its moments, and DFT often gives such a metal moments that the real one lacks, so this one's may not be real.", "In its magnetic order, a distortion strains the crystal by up to 0.6% and shifts atoms by up to 0.02 Å, which is averaged out in the structure that is given."]}}